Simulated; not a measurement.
{"material": "amorphous SiO₂/largely crystalline HfO₂ with an oxide layer of 50% Be and 50% Nb, at 10.9×10¹⁴ cations/cm²", "family": "thinner and thicker dipole layers between amorphous silica and largely crystalline hafnia", "design": {"dopant": "Nb", "codopant": "Be", "share": 50, "cations": 12}, "added_cations_1e14_per_cm2": {"Be": 5.44, "Nb": 5.44}, "method": "Learned potentials made this structure. NEP89 quenched the two films, and PET-MAD relaxed them, and then, with every mass set to 25 u, melted the middle of the stack at 5000 K, held it at 3200 K for 4.5 ps, cooled it to 1400 K in 9 ps and then to 100 K, and relaxed it. r²SCAN at 500 eV (PAW, Γ point, dipole correction) then relaxed it for up to 12 steps, towards 0.12 eV/Å. Atoms tagged 0 stayed where the potentials put them, and those tagged 2 moved as one body. The undoped stacks' and crystalline oxides' values were calculated beforehand in the DFT code, with the same PAW files. A threshold shift is the vacuum step of a blank, which is the same stack with a layer of HfO₂, less this stack's. The blank's layer has as many cations as this one. What HSE06 adds to the blank is taken from a blank with eight. No cell was tested for whether bonds still join the silica to the hafnia.", "check_against_measurements": "At this dose the method failed its check. With La, Al and Y, mean shifts from the blank were 0.37 V off, where predicting no shift gives 0.29, though the three came out in the measured order. From the stack with no layer, which wasn't the check's zero, they were 0.20 V off. The measured values were interpolated or scaled from other doses, and the other elements and quantities are unchecked at this one. No measured shift was compared for Be. No measured shift was compared for Nb.", "limits": "There is no silicon channel, gate metal or fixed charge, and the layer was put at the interface by hand. The potentials have no explicit long-range electrostatics. PET-MAD's energies favour large dipoles more than r²SCAN's do, so it probably exaggerates differences between layers. The slab's free faces can set its gap. The melt's height is fixed by an assumed volume for each oxide, which the added thickness mostly repeats.", "note": "This is one small glass. Its step scatters from glass to glass by 0.6 to 1.2 V, depending on the layer, so only the mean of many is a prediction. A state's shares are as the DFT code divides it among the atoms, and another division would give other shares.", "zero_of_the_shifts": "The blank only adds HfO₂ to HfO₂, which should shift nothing, yet its vacuum step lies 0.41 ± 0.05 V from that of the stack with no layer, for an unknown cause. So the zero of these shifts is unsure by about that much, and those from the blank were mostly more negative than the measured ones. This layer's mean shift is negative from the blank and positive from the stack with no layer, so the calculation doesn't show which way it moves a threshold.", "threshold_shift_of_all_cells_V": {"mean": -0.128, "standard_error": 0.07, "cells": 126, "mean_from_the_stack_with_no_layer": 0.292}, "r2SCAN": {"vacuum_step_hafnia_less_silica_eV": -1.49, "slab_gap_eV": 3.521, "highest_filled_state_shares": {"O": 0.93, "Si": 0.04, "Hf": 0.0, "Be": 0.02, "Nb": 0.0}, "lowest_empty_state_shares": {"O": 0.3, "Si": 0.0, "Hf": 0.04, "Be": 0.01, "Nb": 0.65}, "threshold_shift_V": -0.383, "largest_force_left_eV_per_angstrom": 0.1, "dopants": {"Be": {"effective_coordination_number": 2.93, "oxygen_bond_angstrom": 1.556, "share_of_its_oxygens_on_Si": 0.27, "share_of_its_oxygens_on_Hf": 0.47}, "Nb": {"effective_coordination_number": 4.71, "oxygen_bond_angstrom": 1.924, "share_of_its_oxygens_on_Si": 0.11, "share_of_its_oxygens_on_Hf": 0.59}}, "Si_O_Si_bridges": 44, "oxygens_on_one_Si": 8, "O_O_bonds": 0}, "structure_from_the_learned_potentials": {"cell_angstrom": [10.5, 10.5, 29.0], "elements": "O O O O Si O O Si O Si O Si O O O O O Si Si O O Si Si Si O Si O O O Si O O O Si Si O O O Si O Si O O Si O Si O O Si O O O O O Si O O O O O O Si O Si Si O O O Si O O Si O O Hf O O O O O Hf O Hf Hf O O O Hf Hf O Hf Hf O O Hf Hf O O O O O O O O O Hf O O Hf Hf O O O O O O O Hf O O O Hf Hf Hf O Hf Hf O O O Hf O O O Hf O O O Hf O Hf O Hf O O O Be O O O O O O Be O Nb Nb O Be O Be O Nb O O O O O O Be O O Nb Nb O Be Nb", "tags": "111010101100111010101010011111110101000001110000000000011001110011110001112212122212112122222111111122121221212212112121112111222212211221112122111111111111111111111111111111111", "positions_angstrom": [[3.063, 5.458, 11.308], [7.969, 8.439, 9.413], [9.728, 2.482, 11.784], [5.884, 2.443, 5.33], [0.586, 1.79, 11.198], [0.564, 1.267, 5.245], [7.388, 4.605, 16.095], [8.22, 1.629, 8.13], [8.804, 6.012, 9.331], [4.142, 5.21, 10.106], [4.979, 0.571, 7.095], [3.121, 4.092, 7.512], [2.879, 0.387, 13.173], [0.156, 8.984, 9.52], [9.324, 7.491, 11.35], [8.508, 2.124, 5.09], [8.879, 10.101, 11.252], [9.2, 8.319, 5.707], [1.46, 8.266, 8.84], [8.0, 7.351, 5.101], [5.529, 1.072, 9.658], [5.835, 0.018, 8.348], [9.243, 8.808, 10.379], [1.862, 1.843, 8.607], [3.276, 1.653, 5.461], [4.339, 7.892, 8.857], [8.274, 1.819, 9.712], [3.236, 4.97, 8.816], [0.413, 5.467, 11.262], [1.737, 6.369, 11.041], [8.651, 4.88, 11.94], [1.486, 6.783, 9.488], [7.012, 6.582, 7.378], [9.371, 5.933, 10.896], [3.934, 6.487, 5.999], [2.99, 8.748, 9.26], [9.583, 1.3, 7.326], [5.411, 6.386, 5.305], [4.66, 1.943, 6.279], [0.157, 7.94, 5.058], [6.974, 6.236, 5.777], [0.898, 0.218, 11.523], [3.161, 1.942, 9.557], [9.242, 3.651, 12.858], [1.915, 0.639, 7.515], [9.534, 1.0, 5.723], [1.792, 3.168, 7.644], [2.84, 7.321, 5.14], [8.152, 7.243, 8.338], [7.395, 0.229, 7.942], [2.162, 9.77, 5.254], [4.149, 7.168, 7.441], [7.429, 4.682, 5.458], [3.195, 5.057, 6.224], [1.643, 8.293, 5.637], [4.342, 2.128, 11.949], [4.832, 6.691, 9.88], [9.048, 9.944, 5.456], [7.467, 2.858, 7.372], [4.084, 8.156, 14.167], [5.021, 3.836, 10.24], [2.975, 1.957, 12.832], [4.41, 3.12, 7.369], [1.981, 0.748, 5.87], [4.57, 2.228, 10.309], [0.592, 1.866, 9.591], [5.489, 9.011, 8.738], [1.82, 2.569, 11.87], [7.337, 3.072, 5.764], [9.196, 7.953, 7.31], [1.437, 8.235, 7.234], [0.719, 2.557, 14.701], [3.979, 8.769, 20.317], [0.518, 8.741, 20.197], [2.29, 0.637, 23.514], [0.538, 7.036, 23.939], [9.312, 6.354, 18.258], [2.294, 9.884, 21.93], [9.626, 9.736, 15.623], [5.791, 9.891, 21.927], [9.29, 0.638, 23.512], [5.791, 7.364, 22.128], [7.563, 2.248, 18.509], [5.79, 0.641, 23.511], [5.784, 6.088, 18.118], [7.533, 3.481, 20.254], [5.79, 2.114, 22.121], [8.974, 10.338, 13.599], [7.542, 8.478, 22.41], [7.541, 4.595, 23.884], [5.79, 5.89, 23.515], [0.542, 3.223, 22.412], [4.042, 4.595, 23.887], [0.55, 3.471, 20.199], [7.549, 7.47, 18.503], [0.582, 2.305, 18.364], [7.588, 0.778, 19.941], [4.045, 3.474, 20.284], [0.954, 7.66, 16.434], [9.27, 3.434, 18.34], [0.541, 4.593, 23.884], [9.291, 7.359, 22.118], [9.358, 0.867, 18.002], [7.544, 7.038, 23.937], [7.632, 8.737, 20.225], [7.542, 3.228, 22.41], [2.291, 7.356, 22.124], [2.346, 8.857, 18.433], [4.04, 8.476, 22.414], [9.294, 4.888, 19.783], [7.541, 9.846, 23.885], [0.539, 9.843, 23.881], [4.125, 7.243, 16.566], [2.291, 2.106, 22.123], [4.108, 5.994, 20.069], [6.992, 7.592, 16.421], [4.039, 7.036, 23.942], [5.808, 4.799, 19.829], [9.292, 2.109, 22.123], [0.663, 2.576, 16.292], [7.5, 6.009, 19.961], [2.277, 4.871, 19.827], [4.04, 3.227, 22.412], [4.022, 7.457, 18.687], [5.811, 0.922, 18.154], [9.312, 10.135, 19.826], [2.29, 5.887, 23.516], [5.79, 4.642, 21.929], [4.04, 1.786, 23.938], [4.042, 9.845, 23.888], [3.978, 2.224, 18.588], [7.54, 1.788, 23.936], [9.288, 9.887, 21.927], [2.297, 6.308, 18.344], [5.808, 10.11, 19.816], [9.292, 4.636, 21.926], [0.541, 1.785, 23.942], [0.527, 5.991, 20.047], [0.572, 7.414, 18.507], [0.55, 0.746, 19.976], [9.29, 5.889, 23.51], [5.786, 3.412, 18.348], [0.542, 8.473, 22.41], [2.293, 4.635, 21.931], [5.732, 1.864, 14.29], [2.474, 2.846, 14.246], [0.393, 8.824, 15.556], [5.761, 8.635, 18.506], [10.453, 3.827, 13.947], [2.331, 3.504, 18.336], [4.465, 4.408, 15.69], [7.969, 3.204, 13.846], [2.258, 0.969, 18.322], [6.914, 2.094, 13.368], [0.041, 1.229, 14.04], [5.836, 5.546, 16.156], [2.766, 7.392, 15.288], [5.925, 6.406, 14.477], [3.143, 4.29, 14.905], [1.935, 7.766, 11.917], [8.206, 1.04, 11.03], [4.003, 0.711, 20.017], [6.015, 8.298, 14.931], [9.24, 8.898, 18.145], [7.63, 1.092, 12.526], [7.387, 2.051, 16.353], [7.329, 9.148, 13.971], [10.318, 9.005, 13.151], [5.353, 9.881, 15.836], [9.346, 10.084, 17.077], [4.008, 1.94, 16.541], [2.478, 5.685, 14.672], [2.264, 10.177, 19.772], [1.59, 9.447, 12.772], [1.71, 9.037, 14.684], [7.706, 3.286, 15.43], [5.57, 1.215, 16.012]]}, "structure_after_r2SCAN": {"cell_angstrom": [10.5, 10.5, 29.0], "elements": "O O O O Si O O Si O Si O Si O O O O O Si Si O O Si Si Si O Si O O O Si O O O Si Si O O O Si O Si O O Si O Si O O Si O O O O O Si O O O O O O Si O Si Si O O O Si O O Si O O Hf O O O O O Hf O Hf Hf O O O Hf Hf O Hf Hf O O Hf Hf O O O O O O O O O Hf O O Hf Hf O O O O O O O Hf O O O Hf Hf Hf O Hf Hf O O O Hf O O O Hf O O O Hf O Hf O Hf O O O Be O O O O O O Be O Nb Nb O Be O Be O Nb O O O O O O Be O O Nb Nb O Be Nb", "tags": "111010101100111010101010011111110101000001110000000000011001110011110001112212122212112122222111111122121221212212112121112111222212211221112122111111111111111111111111111111111", "positions_angstrom": [[3.078, 5.435, 11.292], [7.963, 8.431, 9.415], [9.74, 2.492, 11.725], [5.884, 2.443, 5.33], [0.596, 1.791, 11.166], [0.564, 1.267, 5.245], [7.384, 4.536, 15.938], [8.22, 1.629, 8.13], [8.824, 6.014, 9.306], [4.164, 5.211, 10.094], [4.979, 0.571, 7.095], [3.121, 4.092, 7.512], [2.92, 0.408, 13.11], [0.17, 8.958, 9.507], [9.326, 7.476, 11.336], [8.508, 2.124, 5.09], [8.912, 10.09, 11.209], [9.2, 8.319, 5.707], [1.476, 8.244, 8.834], [8.0, 7.351, 5.101], [5.534, 1.069, 9.65], [5.835, 0.018, 8.348], [9.262, 8.779, 10.354], [1.862, 1.843, 8.607], [3.276, 1.653, 5.461], [4.346, 7.891, 8.855], [8.271, 1.829, 9.704], [3.245, 4.967, 8.813], [0.424, 5.462, 11.248], [1.756, 6.352, 11.024], [8.645, 4.878, 11.89], [1.504, 6.757, 9.466], [7.012, 6.582, 7.378], [9.387, 5.927, 10.868], [3.934, 6.487, 5.999], [2.996, 8.741, 9.264], [9.583, 1.3, 7.326], [5.411, 6.386, 5.305], [4.66, 1.943, 6.279], [0.157, 7.94, 5.058], [6.974, 6.236, 5.777], [0.934, 0.221, 11.458], [3.167, 1.941, 9.545], [9.248, 3.647, 12.789], [1.915, 0.639, 7.515], [9.534, 1.0, 5.723], [1.792, 3.168, 7.644], [2.84, 7.321, 5.14], [8.152, 7.243, 8.338], [7.395, 0.229, 7.942], [2.162, 9.77, 5.254], [4.149, 7.168, 7.441], [7.429, 4.682, 5.458], [3.195, 5.057, 6.224], [1.643, 8.293, 5.637], [4.357, 2.172, 11.906], [4.844, 6.694, 9.875], [9.048, 9.944, 5.456], [7.467, 2.858, 7.372], [4.061, 8.14, 13.958], [5.055, 3.843, 10.193], [2.988, 1.976, 12.77], [4.41, 3.12, 7.369], [1.981, 0.748, 5.87], [4.583, 2.244, 10.272], [0.582, 1.871, 9.563], [5.493, 9.011, 8.731], [1.83, 2.585, 11.813], [7.337, 3.072, 5.764], [9.196, 7.953, 7.31], [1.437, 8.235, 7.234], [0.721, 2.543, 14.592], [3.963, 8.687, 20.11], [0.517, 8.645, 19.983], [2.287, 0.549, 23.311], [0.534, 6.948, 23.735], [9.296, 6.27, 18.054], [2.29, 9.796, 21.727], [9.614, 9.701, 15.463], [5.788, 9.803, 21.724], [9.286, 0.551, 23.309], [5.787, 7.276, 21.924], [7.563, 2.162, 18.338], [5.787, 0.553, 23.308], [5.752, 6.018, 17.926], [7.522, 3.404, 20.06], [5.787, 2.026, 21.918], [8.984, 10.306, 13.468], [7.538, 8.39, 22.207], [7.538, 4.508, 23.68], [5.787, 5.803, 23.312], [0.539, 3.136, 22.209], [4.038, 4.507, 23.684], [0.547, 3.389, 20.01], [7.536, 7.388, 18.296], [0.577, 2.22, 18.21], [7.589, 0.693, 19.766], [4.046, 3.392, 20.086], [0.917, 7.592, 16.222], [9.257, 3.355, 18.162], [0.537, 4.506, 23.68], [9.288, 7.271, 21.914], [9.369, 0.784, 17.84], [7.54, 6.95, 23.734], [7.628, 8.647, 20.023], [7.538, 3.14, 22.206], [2.287, 7.269, 21.921], [2.344, 8.783, 18.219], [4.036, 8.388, 22.211], [9.278, 4.813, 19.582], [7.538, 9.758, 23.682], [0.536, 9.755, 23.678], [4.113, 7.217, 16.365], [2.287, 2.019, 21.92], [4.099, 5.917, 19.874], [6.941, 7.492, 16.214], [4.035, 6.949, 23.739], [5.794, 4.714, 19.624], [9.288, 2.022, 21.92], [0.66, 2.538, 16.176], [7.482, 5.931, 19.75], [2.273, 4.798, 19.627], [4.037, 3.139, 22.209], [4.016, 7.375, 18.489], [5.81, 0.836, 17.979], [9.308, 10.042, 19.639], [2.287, 5.799, 23.313], [5.787, 4.554, 21.726], [4.036, 1.699, 23.735], [4.038, 9.757, 23.684], [3.96, 2.138, 18.408], [7.536, 1.7, 23.733], [9.285, 9.799, 21.724], [2.292, 6.232, 18.138], [5.806, 10.028, 19.623], [9.288, 4.548, 21.723], [0.537, 1.697, 23.738], [0.517, 5.906, 19.832], [0.558, 7.319, 18.29], [0.552, 0.649, 19.816], [9.287, 5.802, 23.307], [5.784, 3.323, 18.151], [0.538, 8.385, 22.206], [2.289, 4.548, 21.728], [5.735, 1.842, 14.17], [2.468, 2.854, 14.17], [0.386, 8.792, 15.376], [5.754, 8.56, 18.314], [10.452, 3.829, 13.879], [2.333, 3.423, 18.156], [4.451, 4.388, 15.557], [7.973, 3.166, 13.738], [2.246, 0.889, 18.138], [6.912, 2.086, 13.252], [0.066, 1.218, 13.915], [5.854, 5.508, 15.964], [2.751, 7.37, 15.111], [5.894, 6.34, 14.263], [3.125, 4.286, 14.785], [1.96, 7.742, 11.888], [8.188, 0.995, 10.97], [3.993, 0.624, 19.828], [5.992, 8.236, 14.699], [9.218, 8.817, 17.943], [7.608, 1.06, 12.434], [7.407, 1.954, 16.192], [7.346, 9.066, 13.778], [10.376, 8.998, 13.059], [5.387, 9.798, 15.664], [9.33, 10.018, 16.913], [3.998, 1.856, 16.366], [2.449, 5.662, 14.516], [2.258, 10.079, 19.576], [1.644, 9.461, 12.701], [1.749, 9.088, 14.616], [7.731, 3.204, 15.311], [5.566, 1.139, 15.862]]}, "run_times": ["melt and quench of 2 cells with the learned potential PET-MAD, 64 runs (177 atoms): 2,100 to 5,420 s each on 4 vCPUs (AMD EPYC, Intel Xeon).", "r²SCAN relaxation, 127 runs (177 atoms): 115 to 738 s each on 16 vCPUs (AMD EPYC, Intel Xeon).", "HSE06 single point, 4 runs (177 atoms): 435 to 541 s each on 16 vCPUs (AMD EPYC)."]}